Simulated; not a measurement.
{"material": "AlN with In on 8.33% of the cation sites and Y on 8.33% of the cation sites, stress-free", "series": ["AlN with 4 X on cation sites and 4 Y on cation sites, in a cell of 48 formula units, stress-free: the element X changes", "AlN with n In on cation sites and n Y on cation sites, in a cell of 48 formula units, stress-free: the number n changes", "AlN with 4 In on cation sites and 4 X on cation sites, in a cell of 48 formula units, stress-free: the element X changes"], "method": "Plane-wave PAW DFT in our DFT code, with static nuclei, in a neutral periodic cell of 48 formula units, Al40In4Y4N48. Structures were searched with the learned potential PET-MAD, which also proposed the steps, and relaxed on r²SCAN+rVV10's forces at the k-point (¼, ¼, ¼). Values in r²SCAN, PBEsol and LDA are each relaxed again in that functional, on its own lattice, and HSE06's are single points on the r²SCAN+rVV10 structures. Energies, gaps and charges are taken on four k-points that include Γ, after a search for lower electronic states, which also tries spin in the main method, and in the others if the gap is narrow. A gap is between the last filled and the first empty level there, a defect's included. The smooth cutoff is centred at 570 eV, or 510 eV in HSE06. The cell's size and c/a are free, and it keeps its hexagonal or cubic shape. The cations are in one fixed quasi-random arrangement. Coordinations are Hoppe's effective ones, with their weighted bond lengths. The layered structure is the wurtzite's own cell, relaxed with each column's mean buckling held at zero, so it needn't be a minimum. Rock salt and zinc blende have a quasi-random arrangement of their own. Two cells' levels are lined up by the mean electrostatic potential at their N atoms. There is no vibrational, surface or interface energy.", "known_errors": ["The checks against measurements give mean differences, for r²SCAN+rVV10 unless another method is named. Our marks were set beforehand. A value's is in brackets, and changes between compositions or stresses have to be within 50% of their size, with 80% going the right way.", "The lattice constant a, against AlScN and GaScN films: 0.8% off on 13 values (mark 1%); the changes are 31% off; 9 of 9 go the right way. This met our marks.", "The ratio c/a, against AlScN, AlBN, GaScN and ZnMgO films: 0.9% off on 20 values (mark 1.5%); the changes are 33% off; 12 of 12 go the right way. This met our marks.", "The HSE06 gap, against AlScN, AlBN, AlYN and ZnMgO films: 12% off on 13 values (mark 10%); the changes are 39% off; 7 of 8 go the right way. This missed our marks.", "The dopant's share past which rock salt is lower than wurtzite, against where it first appears in films: 33% off on 4 values (mark 25%). This missed our marks. It's 49% against 35 to 40% in AlScN, 37% against 58% in ZnMgO, and 19% against 30% in AlCrN.", "Other dopants weren't checked, nor the effects of vacancies or strain.", "VASP's r²SCAN+rVV10 differs by 1% on 7 energies (of 339 meV per formula unit on average).", "In undoped crystals, on 33 energies (of 350 meV per formula unit on average), the differences from the RPA are 3% for r²SCAN+rVV10, 5% for r²SCAN, 9% for PBEsol, 6% for LDA and 4% for HSE06.", "A doped cell's stress-free phases are searched twice, the second time harder. So a lower form may remain.", "Another quasi-random arrangement of the dopants changed 36 energies between phases by 5% on average, and 27 meV per formula unit at most."], "energy_over_the_wurtzite_phase_meV_per_formula_unit": {"layered hexagonal (held flat)": {"r²SCAN+rVV10": 263.4, "r²SCAN": 272.8, "PBEsol": 224.1, "LDA": 225.6, "HSE06": 260.5, "methods_agree_on_the_sign": "yes"}, "rock salt": {"r²SCAN+rVV10": 403.3, "r²SCAN": 446.3, "PBEsol": 311.1, "LDA": 305.3, "HSE06": 405.0, "methods_agree_on_the_sign": "yes"}, "zinc blende": {"r²SCAN+rVV10": 52.7, "r²SCAN": 52.9, "PBEsol": 48.2, "LDA": 48.7, "HSE06": 57.2, "methods_agree_on_the_sign": "yes"}}, "lowest_of_these": {"r²SCAN+rVV10": "wurtzite", "r²SCAN": "wurtzite", "PBEsol": "wurtzite", "LDA": "wurtzite", "HSE06": "wurtzite"}, "changes": {"from": "AlN, stress-free", "the layered hexagonal (held flat) phase's energy over the wurtzite phase's, in meV per formula unit": {"r²SCAN+rVV10": 46.0, "r²SCAN": 45.4, "PBEsol": 39.4, "LDA": 44.4, "HSE06": 44.6, "methods_agree_on_the_sign": "yes"}, "the rock salt phase's energy over the wurtzite phase's, in meV per formula unit": {"r²SCAN+rVV10": 102.4, "r²SCAN": 104.1, "PBEsol": 102.4, "LDA": 111.3, "HSE06": 114.6, "methods_agree_on_the_sign": "yes"}, "the zinc blende phase's energy over the wurtzite phase's, in meV per formula unit": {"r²SCAN+rVV10": 4.8, "r²SCAN": 4.6, "PBEsol": 3.7, "LDA": 3.6, "HSE06": 4.9, "methods_agree_on_the_sign": "yes"}, "the wurtzite phase's gap, in eV": {"r²SCAN+rVV10": -1.39, "r²SCAN": -1.39, "PBEsol": -1.21, "LDA": -1.33, "HSE06": -1.31, "methods_agree_on_the_sign": "yes"}, "the wurtzite phase's last filled and first empty levels, in eV": {"HSE06": [0.31, -1.0]}}, "phases": {"wurtzite": {"search": "PET-MAD relaxed 51 starts, of which 51 kept this phase, and r²SCAN+rVV10 refined 2.", "r²SCAN+rVV10": {"a_A": 3.197, "c_A": 5.091, "c_over_a": 1.592, "mean_u": 0.3834, "least_and_most_buckling_of_a_column_A": [0.3, 0.69], "volume_per_cation_site_A3": 22.53, "by_element": {"Al": {"coordination": 4.0, "bond_A": 1.904, "bader_charge_e": 2.49}, "In": {"coordination": 4.0, "bond_A": 2.127, "bader_charge_e": 1.55}, "Y": {"coordination": 4.0, "bond_A": 2.193, "bader_charge_e": 1.96}, "N": {"coordination": 3.7, "bond_A": 1.921, "bader_charge_e": -2.37}}}, "r²SCAN": {"a_A": 3.202, "c_A": 5.1}, "PBEsol": {"a_A": 3.204, "c_A": 5.097}, "LDA": {"a_A": 3.178, "c_A": 5.057}, "gap_eV": {"r²SCAN+rVV10": 3.5, "r²SCAN": 3.51, "PBEsol": 2.9, "LDA": 3.09, "HSE06": 4.32}}, "layered hexagonal (held flat)": {"r²SCAN+rVV10": {"a_A": 3.381, "c_A": 4.333, "c_over_a": 1.282, "mean_u": 0.5, "least_and_most_buckling_of_a_column_A": [0.0, 0.0], "volume_per_cation_site_A3": 21.45, "by_element": {"Al": {"coordination": 4.3, "bond_A": 1.957, "bader_charge_e": 2.51}, "In": {"coordination": 4.9, "bond_A": 2.153, "bader_charge_e": 1.64}, "Y": {"coordination": 4.8, "bond_A": 2.21, "bader_charge_e": 1.96}, "N": {"coordination": 4.2, "bond_A": 1.978, "bader_charge_e": -2.39}}}, "r²SCAN": {"a_A": 3.385, "c_A": 4.343}, "PBEsol": {"a_A": 3.392, "c_A": 4.326}, "LDA": {"a_A": 3.366, "c_A": 4.285}, "gap_eV": {"r²SCAN+rVV10": 2.86, "r²SCAN": 2.88, "PBEsol": 2.33, "LDA": 2.54, "HSE06": 3.58}, "last_filled_and_first_empty_levels'_shifts_from_the_wurtzite_phase_eV": {"HSE06": [0.99, 0.26]}}, "rock salt": {"search": "PET-MAD relaxed 51 starts, of which 51 kept this phase, and r²SCAN+rVV10 refined 2.", "r²SCAN+rVV10": {"a_A": 4.193, "volume_per_cation_site_A3": 18.43, "by_element": {"Al": {"coordination": 5.7, "bond_A": 2.053, "bader_charge_e": 2.53}, "Y": {"coordination": 5.9, "bond_A": 2.248, "bader_charge_e": 1.98}, "In": {"coordination": 5.8, "bond_A": 2.195, "bader_charge_e": 1.7}, "N": {"coordination": 5.6, "bond_A": 2.073, "bader_charge_e": -2.41}}}, "r²SCAN": {"a_A": 4.199}, "PBEsol": {"a_A": 4.199}, "LDA": {"a_A": 4.165}, "gap_eV": {"r²SCAN+rVV10": 3.43, "r²SCAN": 3.46, "PBEsol": 2.9, "LDA": 2.85, "HSE06": 4.18}, "last_filled_and_first_empty_levels'_shifts_from_the_wurtzite_phase_eV": {"HSE06": [0.65, 0.51]}}, "zinc blende": {"search": "PET-MAD relaxed 51 starts, of which 51 kept this phase, and r²SCAN+rVV10 refined 2.", "r²SCAN+rVV10": {"a_A": 4.487, "volume_per_cation_site_A3": 22.58, "by_element": {"Al": {"coordination": 4.0, "bond_A": 1.904, "bader_charge_e": 2.49}, "Y": {"coordination": 4.0, "bond_A": 2.19, "bader_charge_e": 1.95}, "In": {"coordination": 4.0, "bond_A": 2.131, "bader_charge_e": 1.48}, "N": {"coordination": 3.7, "bond_A": 1.922, "bader_charge_e": -2.36}}}, "r²SCAN": {"a_A": 4.493}, "PBEsol": {"a_A": 4.494}, "LDA": {"a_A": 4.458}, "gap_eV": {"r²SCAN+rVV10": 3.41, "r²SCAN": 3.42, "PBEsol": 2.84, "LDA": 2.99, "HSE06": 4.17}, "last_filled_and_first_empty_levels'_shifts_from_the_wurtzite_phase_eV": {"HSE06": [-0.13, -0.28]}}}, "r²SCAN+rVV10_structure_of_the_wurtzite_phase": {"cell_A": [[9.592, 0.0, 0.0], [0.0, 11.075, 0.0], [0.0, 0.0, 10.182]], "fractional_positions": {"Al": "0.0017 0.0011 0.9994; 0.1631 0.2466 0.9988; 0.9976 0.1612 0.2484; 0.1630 0.4080 0.2448; 0.9940 0.0003 0.5002; 0.1561 0.2489 0.4977; 0.9986 0.1655 0.7494; 0.1594 0.4101 0.7558; 0.0079 0.5048 0.9950; 0.1575 0.7565 0.0006; 0.0041 0.6764 0.2478; 0.1597 0.9259 0.2465; 0.9955 0.4997 0.5078; 0.1584 0.7576 0.5008; 0.9973 0.6683 0.7500; 0.1595 0.9217 0.7534; 0.3291 0.0009 0.0002; 0.5001 0.2477 0.0040; 0.3297 0.1714 0.2453; 0.5078 0.3999 0.2468; 0.5078 0.2442 0.4948; 0.3299 0.1635 0.7525; 0.3305 0.4880 0.0097; 0.4991 0.7549 0.9956; 0.4998 0.9274 0.2524; 0.5049 0.7560 0.5107; 0.5004 0.9215 0.7507; 0.8344 0.2482 0.9944; 0.6705 0.1602 0.2542; 0.6738 0.9979 0.5005; 0.8335 0.2486 0.5075; 0.6684 0.1635 0.7460; 0.8387 0.4167 0.7533; 0.6654 0.4990 0.9963; 0.8416 0.7513 0.9952; 0.8410 0.9195 0.2529; 0.6748 0.4984 0.5123; 0.8352 0.7493 0.5080; 0.6732 0.6713 0.7525; 0.8377 0.9166 0.7469", "In": "0.3304 0.0035 0.4970; 0.5021 0.4065 0.7523; 0.3273 0.6710 0.7560; 0.6686 0.0000 0.0005", "Y": "0.3265 0.6700 0.2328; 0.3322 0.4932 0.4857; 0.8445 0.4132 0.2477; 0.6676 0.6743 0.2490", "N": "0.9983 0.0039 0.1871; 0.1584 0.2452 0.1862; 0.9942 0.1634 0.4396; 0.1343 0.4054 0.4289; 0.9983 0.0036 0.6880; 0.1638 0.2469 0.6893; 0.9997 0.1650 0.9367; 0.1656 0.4111 0.9428; 0.0290 0.5187 0.1786; 0.1460 0.7716 0.1824; 0.9978 0.6646 0.4404; 0.1464 0.9156 0.4321; 0.0022 0.5012 0.6965; 0.1465 0.7630 0.6876; 0.0026 0.6671 0.9350; 0.1651 0.9196 0.9406; 0.3301 0.0060 0.1936; 0.5048 0.2367 0.1908; 0.3302 0.1890 0.4318; 0.5317 0.4039 0.4352; 0.3288 0.9985 0.7058; 0.4984 0.2267 0.6804; 0.3325 0.1678 0.9425; 0.4978 0.4135 0.9586; 0.3366 0.4686 0.2004; 0.4996 0.7795 0.1741; 0.3330 0.6915 0.4554; 0.5168 0.9135 0.4386; 0.3151 0.4899 0.6984; 0.5144 0.7594 0.6964; 0.3283 0.6617 0.9736; 0.4834 0.9140 0.9334; 0.6715 0.9979 0.2092; 0.8324 0.2273 0.1799; 0.6733 0.1622 0.4431; 0.8344 0.4150 0.4661; 0.6707 0.9985 0.6919; 0.8338 0.2496 0.6951; 0.6649 0.1822 0.9306; 0.8386 0.4181 0.9465; 0.6518 0.4906 0.1776; 0.8534 0.7632 0.1803; 0.6674 0.6648 0.4671; 0.8351 0.9122 0.4431; 0.6815 0.5071 0.6991; 0.8363 0.7518 0.6940; 0.6684 0.6691 0.9446; 0.8506 0.9111 0.9317"}}, "run_times": ["one phase's search with PET-MAD, and its r²SCAN+rVV10 relaxations in our DFT code, 6 runs (96 atoms): 123 to 226 s each on 8 vCPUs (AMD EPYC, AMD EPYC 9755, Intel Xeon).", "one route's r²SCAN+rVV10 relaxations and elastic bands in our DFT code, with starts and steps from PET-MAD (96 atoms): 596 s on 8 vCPUs (AMD EPYC 9755).", "r²SCAN+rVV10 single points in our DFT code, with a search for lower electronic states and Bader charges (96 atoms): 643 s on 8 vCPUs (AMD EPYC 9755).", "the phases, bands and saddle relaxed again in r²SCAN, in our DFT code, with steps from PET-MAD (96 atoms): 445 s on 8 vCPUs (AMD EPYC 9755).", "r²SCAN single points in our DFT code, with a search for lower electronic states (96 atoms): 316 s on 8 vCPUs (AMD EPYC 9755).", "the phases, bands and saddle relaxed again in PBEsol, in our DFT code, with steps from PET-MAD (96 atoms): 409 s on 8 vCPUs (AMD EPYC 9755).", "PBEsol single points in our DFT code, with a search for lower electronic states (96 atoms): 60 s on 8 vCPUs (AMD EPYC 9755).", "the phases, bands and saddle relaxed again in LDA, in our DFT code, with steps from PET-MAD (96 atoms): 339 s on 8 vCPUs (AMD EPYC 9755).", "LDA single points in our DFT code, with a search for lower electronic states (96 atoms): 94 s on 8 vCPUs (AMD EPYC 9755).", "HSE06 single points in our DFT code, with a search for lower electronic states (96 atoms): 35 s on one H100."]}